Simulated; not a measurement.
{"formula": "In2Ti6Si2O(PO4)12", "space_group": "R-3", "property": "orbital make-up of the electronic states", "method": {"name": "r²SCAN, with Löwdin's projections of the states", "program": "our DFT code", "known_error": "In our tests on 61 crystals, our DFT code and VASP agreed within 0.05 eV on a centre and 1 point on a share nine times in ten, but another choice of orbitals often changes a share by 10 to 60% of itself, and typically moves a centre by 0.1 eV, or by 0.3 for an early metal's d and 0.7 for a metal's p."}, "notes": ["Our DFT code projects the states on free atoms' orbitals, made orthogonal by Löwdin's method, and our own script averages over energy, so counts and shares are approximate.", "A shell's centre is the mean energy of the middle 80% of its filled states, over all its element's atoms, and its marks are the means around their 10% and 90% points. Its count includes its share of the bonds, so a formally empty shell has one too.", "What a shell has below the lowest energy that is counted, as in the 2s bands of N, O and F, is left out, so its count can be short.", "Energies are from the valence-band top, and states are counted down to −12 eV, or −17 for In 5s. A shell may have gaps between its marks, so its centre is a mean and needn't be a level. Weight in a distant band can pull a mark far out, and the centre too.", "The shares of the highest filled and the lowest empty state are means over any states that are degenerate with them. Those within 0.3 eV can differ, since a flatter band nearby can outweigh that state.", "The rest of the states lies in shells that aren't named, such as most elements' outer s, or in no orbital, as between the atoms. Most metals' empty p shells aren't projected on, so their neighbours' counts and shares take in part of that weight.", "These states are calculated without spin–orbit coupling, which would split In 5p.", "The remaining notes are on the crystal's structure and ground state.", "In a wide-gap oxide of Ti, V, Nb, Ta, Mo or W, the gap in r²SCAN is typically 0 to 15% below the measured edge of absorption, by our tests."], "structure": {"cell": {"a": 8.499, "c": 44.765}, "sites": [["In", "6c", 0, 0, 0.3271], ["Ti", "6c", 0, 0, 0.1563], ["Ti", "6c", 0, 0, 0.2563], ["Ti", "6c", 0, 0, 0.4305], ["Si", "6c", 0, 0, 0.0357], ["P", "18f", 0.0013, 0.2859, 0.7928], ["P", "18f", 0.0008, 0.295, 0.6226], ["O", "3a", 0, 0, 0], ["O", "18f", 0.0005, 0.187, 0.4531], ["O", "18f", 0.0038, 0.1881, 0.5962], ["O", "18f", 0.0167, 0.184, 0.951], ["O", "18f", 0.0316, 0.2016, 0.7637], ["O", "18f", 0.0387, 0.1909, 0.2903], ["O", "18f", 0.0399, 0.2371, 0.6524], ["O", "18f", 0.0578, 0.8479, 0.8675], ["O", "18f", 0.061, 0.8531, 0.1823]], "relaxed_in": "r²SCAN", "starting_structure": "a calculated one from the Materials Project"}, "values": {"filled_shells": {"In 5s": {"electrons_per_atom": 0.5, "centre_eV": -6.72, "lower_mark_eV": -9.1, "upper_mark_eV": -3.2}, "In 5p": {"electrons_per_atom": 0.7, "centre_eV": -5.02, "lower_mark_eV": -7.7, "upper_mark_eV": -2.4}, "Ti 3d": {"electrons_per_atom": 1.9, "centre_eV": -3.89, "lower_mark_eV": -7.1, "upper_mark_eV": -1.3}, "Si 3p": {"electrons_per_atom": 0.9, "centre_eV": -6.51, "lower_mark_eV": -9.2, "upper_mark_eV": -3.2}, "P 3p": {"electrons_per_atom": 1.0, "centre_eV": -5.29, "lower_mark_eV": -7.2, "upper_mark_eV": -2.4}, "O 2p": {"electrons_per_atom": 5.0, "centre_eV": -3.07, "lower_mark_eV": -6.9, "upper_mark_eV": -0.7}}, "shares_within_0.3_eV_of_the_valence_band_top_percent": {"O 2p": 97, "Ti 3d": 1, "the rest": 1}, "shares_within_0.3_eV_of_the_conduction_band_bottom_percent": {"Ti 3d": 82, "O 2p": 12, "P 3p": 2, "the rest": 4}, "shares_of_the_highest_filled_state_percent": {"O 2p": 98, "Ti 3d": 1, "the rest": 1}, "shares_of_the_lowest_empty_state_percent": {"Ti 3d": 83, "O 2p": 10, "P 3p": 2, "In 5s": 1, "the rest": 4}}, "ground_state": {"method": "r²SCAN", "program": "our DFT code", "energy_above_hull_meV_per_atom": 0, "magnetic_order": "none"}, "run_times": {"this_property": ["Our DFT code, r²SCAN single point with density of states (71 atoms, 4×4×4 k-mesh, 8×8×8 k-mesh for the density of states): 9.2 min on 16 vCPUs (Intel Xeon)."]}}